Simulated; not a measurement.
{"formula": "C11H12N2O3S", "space_group": "P-1", "property": "spin–orbit splittings at the band edges", "method": {"name": "r²SCAN with spin–orbit coupling", "program": "dft", "known_error": "In our tests on 11 semiconductors with no atom heavier than tellurium, r²SCAN's split-off energies were typically 5% under the measured ones (in Carrier and Wei, arXiv:cond-mat/0403409), while its gaps are usually too narrow, and its spin splittings have had only one test against measurement (Sakano et al., arXiv:1205.3005)."}, "notes": ["The bands, and so the gap, were made self-consistent with spin–orbit coupling, with no atom moved.", "The crystal has an inversion, which with time reversal keeps every level twofold, so no band's spins are split.", "Coordinates of k are in the reciprocal axes of the conventional cell.", "The remaining notes are on the crystal's structure and ground state.", "In a crystal of molecules, the gap in r²SCAN+rVV10 was typically 35 to 45% narrower than by G₀W₀ in our tests."], "structure": {"cell": {"a": 6.931, "b": 8.055, "c": 10.58, "alpha": 87.19, "beta": 76.15, "gamma": 71.47}, "sites": [["C", "2i", 0.1203, 0.482, 0.1239], ["C", "2i", 0.1766, 0.0574, 0.8309], ["C", "2i", 0.173, 0.1141, 0.705], ["C", "2i", 0.198, 0.883, 0.8596], ["C", "2i", 0.1909, 0.9967, 0.6079], ["C", "2i", 0.2185, 0.7648, 0.7626], ["C", "2i", 0.2157, 0.8209, 0.6358], ["C", "2i", 0.2408, 0.6893, 0.5352], ["C", "2i", 0.2988, 0.3966, 0.1903], ["C", "2i", 0.3092, 0.2111, 0.2286], ["C", "2i", 0.343, 0.6398, 0.2949], ["H", "2i", -0.0305, 0.5061, 0.1932], ["H", "2i", 0.1358, 0.6057, 0.0842], ["H", "2i", 0.1301, 0.3969, 0.0443], ["H", "2i", 0.1673, 0.1474, 0.9066], ["H", "2i", 0.1583, 0.2494, 0.6812], ["H", "2i", 0.2044, 0.8389, 0.9576], ["H", "2i", 0.1851, 0.0448, 0.5112], ["H", "2i", 0.2428, 0.6276, 0.7831], ["H", "2i", 0.232, 0.4563, 0.3948], ["H", "2i", 0.3539, 0.8432, 0.3931], ["H", "2i", 0.3545, -0.011, 0.1515], ["H", "2i", 0.4458, 0.3886, 0.1197], ["O", "2i", 0.2051, 0.55, 0.5616], ["O", "2i", 0.3016, 0.1584, 0.3386], ["O", "2i", 0.3301, 0.1137, 0.126], ["N", "2i", 0.2856, 0.4968, 0.3039], ["N", "2i", 0.3112, 0.7332, 0.4081], ["S", "2i", 0.4557, 0.7114, 0.1526]], "relaxed_in": "r²SCAN+rVV10", "starting_structure": "a measured one from the Crystallography Open Database"}, "values": {"r²SCAN_gap_without_the_coupling_eV": 3.08, "r²SCAN_gap_with_the_coupling_eV": 3.08, "valence_top_at": "near k = (0.38, 0.04, 0)", "conduction_bottom_at": "near k = (0.04, 0.42, 0.25)", "valence_spin_splitting_meV": 0, "valence_spin_splitting_coefficient_α_eV_Å": 0, "conduction_spin_splitting_meV": 0, "conduction_spin_splitting_coefficient_α_eV_Å": 0}, "ground_state": {"method": "r²SCAN+rVV10", "program": "dft", "energy_above_hull_meV_per_atom": 168, "magnetic_order": "none"}, "notes_on_the_results": {"notes": ["Without the coupling, neither edge is a threefold level that lies clear of the other bands, so no split-off energy is given.", "The remaining notes are on the crystal's structure and ground state.", "Its volume ends 8% smaller than in the measured structure from which it began. The calculation leaves out thermal and zero-point expansion."]}, "run_times": {"this_property": ["r²SCAN single point, 2 runs (58 atoms): 10 s (18 k-points) and 29 s (80 k-points) on 16 vCPUs (Intel Xeon).", "r²SCAN single point with band energies, 2 runs (58 atoms, 18 k-points): 18 s (bands at 46 k-points) and 32 s (bands at 93 k-points) on 16 vCPUs (Intel Xeon).", "r²SCAN+SOC single point with band energies (58 atoms, 18 k-points, with a search for the band edges over many further k-points): 30 s on 16 vCPUs (Intel Xeon).", "Together these used 32 vCPU-minutes."]}}